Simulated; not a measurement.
{"material": "amorphous In₁₉Si₁₇Se₆₄", "nominal_atomic_percent": {"In": 19.0, "Se": 64.0, "Si": 17.0}, "how_its_cells_were_made": "A learned potential (a NEP) cooled 6 melts of about 100 atoms (starting temperature 1200 K) at 0.7 K/ps, under 0.3 GPa, and another, PET-MAD, annealed them. VASP, in r²SCAN+rVV10 without spin, then relaxed each glass's atoms and volume at 0 K. The melts were cooled under a load, which was chosen to bring six trial glasses near their measured densities. So fast a quench leaves more disorder than a real glass has, and the composition may really crystallise or unmix.", "cell": "Number 1 of 6. One cell's values scatter about the glass's.", "atoms_in_the_cell": {"In": 18, "Se": 63, "Si": 17}, "structure": {"method": "A learned potential's quench, last relaxed in r²SCAN+rVV10 by our DFT code.", "cubic_cell_side_angstrom": 14.476, "positions_angstrom": {"In": [[6.82, 1.84, 13.77], [11.58, 7.36, 6.39], [10.02, 5.55, 12.96], [9.23, 5.21, 4.94], [12.05, 11.49, 5.13], [7.57, 1.64, 4.35], [0.61, 9.97, 6.94], [11.33, 0.42, 3.13], [4.72, 3.07, 2.34], [12.67, 14.31, 9.3], [10.77, 11.44, 10.91], [9.12, 8.84, 4.08], [3.96, 0.28, 8.6], [6.15, 6.77, 2.52], [0.63, 13.96, 5.81], [10.9, 14.45, 12.54], [13.72, 3.29, 8.05], [10.72, 2.01, 6.51]], "Se": [[6.83, 9.3, 10.4], [12.26, 6.3, 11.91], [8.47, 3.49, 12.15], [8.9, 6.22, 9.99], [5.09, 0.86, 3.73], [9.92, 2.69, 3.91], [8.12, 0.98, 6.98], [9.01, 10.41, 1.61], [11.29, 11.94, 13.48], [6.17, 10.25, 13.99], [12.45, 10.33, 7.62], [11.78, 4.93, 0.76], [3.94, 2.41, 7.04], [7.6, 13.8, 13.47], [11.62, 2.18, 9.21], [8.93, 7.52, 6.35], [2.32, 10.87, 8.62], [0.31, 11.57, 4.85], [9.7, 4.27, 7.56], [10.35, 1.72, 14.3], [12.08, 5.37, 4.63], [3.45, 13.32, 6.41], [12.06, 14.25, 5.64], [6.81, 4.08, 5.46], [2.48, 3.59, 1.26], [8.64, 7.7, 13.47], [12.41, 6.16, 8.48], [4.57, 2.25, 12.69], [3.49, 9.04, 11.72], [9.86, 13.77, 10.27], [6.14, 9.21, 3.56], [8.75, 6.5, 2.59], [2.35, 9.52, 0.66], [13.35, 9.07, 0.99], [0.94, 6.36, 13.67], [0.4, 8.1, 10.04], [2.36, 0.34, 10.63], [3.88, 13.08, 13.36], [10.43, 9.05, 10.26], [7.15, 3.12, 1.53], [13.09, 11.67, 9.49], [9.16, 11.4, 5.2], [0.15, 10.71, 12.28], [13.0, 3.38, 5.49], [5.92, 14.12, 10.18], [6.21, 3.66, 9.09], [0.35, 0.73, 8.06], [11.77, 12.21, 2.53], [11.95, 8.9, 4.33], [1.62, 1.22, 4.19], [5.76, 12.49, 2.11], [0.13, 12.72, 0.65], [0.82, 7.45, 6.35], [1.23, 4.65, 8.87], [13.36, 1.56, 1.96], [8.8, 14.17, 2.59], [4.43, 6.76, 0.58], [4.37, 5.3, 3.89], [13.54, 14.45, 11.97], [5.53, 5.91, 11.83], [1.19, 6.74, 2.87], [13.91, 3.08, 13.16], [4.01, 7.43, 8.64]], "Si": [[4.34, 0.2, 11.72], [9.56, 12.09, 3.08], [8.59, 8.14, 11.24], [2.52, 8.86, 9.65], [6.67, 10.47, 1.73], [5.87, 12.55, 14.26], [3.49, 0.92, 5.44], [7.24, 4.86, 10.74], [3.03, 5.65, 2.02], [0.18, 6.6, 8.36], [12.36, 2.68, 0.31], [0.42, 10.53, 0.09], [13.53, 12.49, 13.12], [0.79, 7.84, 0.95], [13.38, 5.29, 13.54], [7.7, 3.23, 7.39], [5.08, 7.82, 10.62]]}}, "density": {"method": "The volume that VASP's r²SCAN+rVV10 gave after the learned potential's quench.", "known_error": "It was about 4% under the measured density in 32 chalcogenide glasses and films.", "g_per_cm3": 4.12}, "thermal_conductivity": {"method": "Calculated by the harmonic theory of Allen and Feldman, in r²SCAN+rVV10 without spin, by our plane-wave PAW DFT code. That relaxed the cell's atoms again at its volume, to 0.003 eV/Å, and found its force constants by perturbation theory, at 300 eV and Γ. They were interpolated to 4×4×4 wavevectors, with the long-ranged forces of the Born charges. A mode's diffusivity sums its couplings to the others by the heat flux, and we gave that sum's delta function a Gaussian's standard deviation of 0.46 meV, which is four spacings of the lower half of the modes. The modes have Bose–Einstein statistics, and the structure is frozen at every temperature. Anharmonicity, the long free paths of sound waves, any electrons' heat and a film's interfaces are left out.", "known_error": "It usually reads low, and it failed its check on changes. For about 35 chalcogenide glasses and films at room temperature, it gave a median of about 0.75 of the measured value, and 0.6 to 1.15 for eight in ten. Most bulk selenides read about 0.7, as did Ge₂Sb₂Te₅, the best-measured film, while one laboratory's films and two Te-rich glasses mostly read high. It followed the changes among bulk Ge–Ga–Se glasses, but among like tellurides it did worse than assuming none. Other temperatures are unchecked, and many such glasses soften or crystallise below 600 K.", "at_300_k_w_per_m_k": 0.16, "along_x_y_and_z_at_300_k_w_per_m_k": [0.151, 0.198, 0.132], "by_temperature_w_per_m_k": {"100 K": 0.138, "150 K": 0.15, "200 K": 0.155, "250 K": 0.159, "300 K": 0.16, "400 K": 0.163, "500 K": 0.164, "600 K": 0.164}}, "dielectric_response": {"method": "Perturbation theory in r²SCAN+rVV10 by our DFT code, on one shifted k-point, with the ions' part from the harmonic modes at Γ. One soft mode can dominate that part in a cell.", "known_error": "These weren't checked against measurements, and defect levels in a quenched cell's gap can inflate them. In 99 chalcogenide cells the electronic constant was a median 6% above that of a method in VASP, and the static one 9%.", "electronic_dielectric_constant": 5.6, "static_dielectric_constant": 10.3, "mean_born_charges_e": {"In": 2.75, "Se": -1.42, "Si": 2.35}}, "run_times": ["r²SCAN+rVV10 relaxation, perturbation theory with a field and Allen–Feldman sums in our DFT code (98 atoms): 957 s on 16 vCPUs (AMD EPYC)."]}